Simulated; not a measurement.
{"formula": "Ce2N2Se", "space_group": "P6_3/mmc", "property": "band gap", "method": {"name": "HSE06, without phonons or spin–orbit coupling, but for the values that name the coupling", "program": "dft", "known_error": "In our three tests on gaps that end in an empty f level, HSE06 without spin–orbit coupling lay 0 to 1.1 eV above the measured optical gap."}, "values": {"band_gap_eV": 1.88, "gap_type": "direct", "valence_top_at": "Γ", "conduction_bottom_at": "Γ", "least_direct_gap_eV": 1.88, "band_gap_with_spin_orbit_eV": 1.85}, "structure": {"cell": {"a": 3.921, "c": 14.096}, "sites": [["Ce", "4f", "1/3", "2/3", 0.1006], ["N", "4f", "1/3", "2/3", 0.5622], ["Se", "2b", 0, 0, 0.25]], "relaxed_in": "r²SCAN", "starting_structure": "a calculated one from the Alexandria database"}, "ground_state": {"method": "r²SCAN", "program": "dft", "energy_above_hull_meV_per_atom": 10, "band_gap_eV": 1.09, "magnetic_order": "none"}, "notes_on_the_results": {"notes": ["The gap with spin–orbit coupling is HSE06's, less the 0.03 eV that the coupling takes from the gap in r²SCAN on this structure.", "The remaining notes are on the crystal's structure and ground state.", "The crystal lies 10 meV per atom above another structure of this formula, one from the Materials Project in space group P-3m1."]}, "run_times": {"this_property": ["HSE06 single point with band energies (10 atoms, 98 k-points, bands at 5 k-points): 2.7 min on 16 vCPUs (Intel Xeon).", "r²SCAN+SOC single point with band energies (10 atoms, 72 k-points, with a search for the band edges over many further k-points): 9 s on 16 vCPUs (Intel Xeon).", "Together these used 46 vCPU-minutes.", "Of these, the runs added for a study of the band edges with spin–orbit coupling (methods run: r²SCAN+SOC) used 2.4 vCPU-minutes.", "A calculation may also rest on runs that weren't added for it."]}}